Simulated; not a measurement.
{"formula": "CaGe3", "space_group": "R-3m", "property": "Bader charges", "method": {"name": "r²SCAN, with Bader's analysis of the density", "program": "our DFT code", "known_error": "In our tests on over 100 crystals, our DFT code's and VASP's mean charges of an element differed by 0.01 e in the median, and by about 0.3 e at most, in perchlorates, where our DFT code's match a calculation with all the electrons."}, "notes": ["A Bader charge is not an oxidation state: in a salt it's usually smaller, and in an alloy it also counts how the atoms share the space.", "Our own script averages the atoms' charges, and gives any maximum of the density on a bond between two like atoms of a non-metal or metalloid to those atoms.", "Electrons between the atoms, as in an electride, count as an atom's unless the density has a maximum there."], "values": {"mean_charges_e": {"Ca": 1.37, "Ge": -0.46}, "mean_basin_volumes_Å3": {"Ca": 13.7, "Ge": 23.3}}, "structure": {"cell": {"a": 6.276, "c": 22.027}, "sites": [["Ca", "3a", 0, 0, 0], ["Ca", "6c", 0, 0, 0.214], ["Ge", "9e", 0.5, 0, 0], ["Ge", "18h", 0.1388, 0.8612, 0.5582]], "relaxed_in": "r²SCAN", "starting_structure": "a guess, made by putting other elements into a known structure and scaling its cell"}, "ground_state": {"method": "r²SCAN", "program": "our DFT code", "energy_above_hull_meV_per_atom": 204, "magnetic_order": "none"}, "notes_on_the_results": {"notes": ["The remaining notes are on the crystal's structure and ground state.", "Another structure of this formula, one from the Materials Project in space group I4/mmm, lies 38 meV per atom below the crystal."]}, "run_times": {"this_property": ["Our DFT code, r²SCAN single point with Bader charges (12 atoms, 432 k-points): 44 s on 4 vCPUs (Intel Xeon)."]}}